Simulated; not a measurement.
{"property": "binding of a point defect to a dislocation", "host": "Si", "host_structure": "diamond-cubic", "dislocation": "Frank partial of vacancy type", "burgers_vector": "1/3⟨111⟩, 3.14 Å long", "line": "⟨110⟩", "fault_plane": "{111}", "form": "5/7 ring, with every atom fourfold (rings as seen along the line), which in r²SCAN lies 0.07 eV/Å above the lowest form found", "defect": "interstitial Ga", "series": ["Interstitials at the Frank partial of vacancy type in Si, by defect", "Interstitial Ga at the dislocations of Si, by dislocation", "Interstitial Ga at the Frank partial of vacancy type in diamond-cubic elements, by host"], "definition": "The defect's energy in the perfect crystal less that at its best place found at the core, each over the same cell without it, so that a positive value means attraction. The defect is defined by the atoms added and removed, and may take any shape. The main value has the Fermi level at the middle of each method's own gap, and on each side the charge that HSE06 makes stable there, among those found. The cores' own bands keep their filling.", "cell": "A periodic cell of 616 atoms, 15.4 Å long along the line, has two straight dislocations of opposite sign, joined by a ribbon of intrinsic stacking fault. Each lies 16 Å from the nearest other, and the cell was strained to cancel its mean stress, except along the line. One dislocation takes the defect.", "method": "Plane-wave PAW DFT in our DFT code, at 0 K, with no vibrations or spin–orbit coupling. Every run has a cutoff of 330 eV (the middle of its fade, and below the program's default for many elements) and Gaussian smearing of 0.01 eV. r²SCAN relaxed the structures, at its own lattice. The values in HSE06 and a dielectric-dependent r²SCAN hybrid (8.5% exact exchange, which is 1/ε∞ in r²SCAN) are single points on those. Each supercell's energy follows our DFT code's search for lower electronic states, magnetic ones included. The reference is a perfect supercell of 576 atoms with the same length along the line. Forces are under 0.02 eV/Å, at the k-point (¼, ¼, ¼). Charged cells have Kumagai and Oba's correction, with r²SCAN's static permittivity (a mean of 11.7), and the two cells are aligned by the potential at the atoms farthest from the cores. A charge counts only where our own test finds its carriers bound to the defect, and not spread through the cell or along a core. A carrier that only a hybrid's own relaxation would trap is missed.", "search": "At the core the learned potential PET-MAD made 96 relaxations, from unlike hollows and other places and from random leaps. At each charge of the main search another learned potential relaxed 76 starts. In 168 more in all, the interstitial had changed places with a near atom. DFT relaxed 19 structures: the lowest of those, and at other charges its own lowest. The perfect crystal was searched likewise, with 11 in DFT.", "known_errors": "This kind of calculation missed its small check against measurements. In Si, r²SCAN binds neutral O 44% and neutral B 90% more strongly than measured, and neutral Au 53% more weakly, though measurements average over sites. A weaker check of sites, mostly against images of nitride alloys, passed with 9 of 10: in eight cases in GaN, AlN and diamond (four from one experiment) r²SCAN puts the solute on the observed side of the core, as its size alone would, and in GaN it picks the dislocation that gathers more Al, but not the one that gathers more Mg. Binding energies in other hosts, and the charge levels, are unchecked. In 15 repeats, a cell with 1.8 times the atoms changed r²SCAN's binding by 0.025 eV (3%) on average, and by up to 0.08 eV (20%) for a charged dopant in GaAs. In 5, a longer line changed it by 0.016 eV (1%) on average. In 29 random cases, two searches from different seeds, one twice as wide and neither with exchanges of atoms, gave main values within 0.05 eV in 25. For a vacancy and an interstitial in SiC they differed by 0.6 and 0.7 eV (19 and 66%). In 6 cases the energy at some charge differed by over 0.1 eV, so the other charges and the levels are less sure. On 67 bindings in 14 semiconductors, r²SCAN in VASP differed by 0.024 eV (2%) on average, and at most by 0.18 eV (43%), for Cu in InP. That leaves out five in which VASP ended in another spin state, and those in which it gave no value. In 58 tests of r²SCAN, PBEsol and RPBE on small cells, these settings gave forces within 0.5% of those at 600 eV with the default cores.", "charge": {"at_the_core": 0, "in_the_perfect_crystal": 1}, "binding_energy_eV": {"r²SCAN": 1.6, "HSE06": 1.55, "dielectric-dependent r²SCAN hybrid": 1.65}, "agreement": "All find attraction. They span 0.10 eV, or 6% of their mean size.", "by_charge": {"+3": {"r²SCAN at the core": "leaves holes in a band", "r²SCAN in the perfect crystal": "leaves holes in a band"}, "+1": {"r²SCAN at the core": "4 Si at 2.38–2.68 Å, 0.0 μB", "r²SCAN in the perfect crystal": "10 Si at 2.48–2.79 Å, 0.0 μB", "binding_eV": {"r²SCAN": 1.48, "HSE06": 1.48}}, "0": {"r²SCAN at the core": "4 Si at 2.41–2.56 Å, 1.0 μB", "r²SCAN in the perfect crystal": "leaves electrons in a band"}, "−1": {"r²SCAN at the core": "4 Si at 2.41–2.48 Å, 0.0 μB", "r²SCAN in the perfect crystal": "5 Si at 2.32–2.64 Å, 0.0 μB, and metastable, as freeing carriers to a band gains 0.50 eV"}, "−3": {"r²SCAN at the core": "leaves electrons in a band", "r²SCAN in the perfect crystal": "leaves electrons in a band"}}, "charge_levels": {"about": "Transitions between the charges that count, in eV above the perfect crystal's valence edge, so with no shallow, hydrogen-like ones. HSE06 has only the charges that r²SCAN makes stable, or nearly so, in or near its gap, at the core or in the crystal. The core's are given only within the window in which the clean core stays neutral, as judged by the clean array's bands and by opening a bond to trap two carriers.", "r²SCAN": {"crystal's_gap": 0.77, "in_the_perfect_crystal": "none found", "window": [0.15, 0.54], "at_the_core": {"+1/0": 0.27, "0/−1": 0.49}, "binding_eV_with_the_Fermi_level_at_the_window's_ends": [1.48, 1.8]}, "HSE06": {"crystal's_gap": 1.15, "in_the_perfect_crystal": "none found", "window": [0.17, 0.92], "at_the_core": {"+1/0": 0.51, "0/−1": 0.71}, "binding_eV_with_the_Fermi_level_at_the_window's_ends": [1.48, 2.1]}}, "by_place": {"about": "r²SCAN's binding at each unlike place that it relaxed, with the charge +1 there and in the perfect crystal.", "columns": ["x from the core's middle (Å)", "y", "the clean site's volume (% over the crystal's)", "nearest atoms", "binding (eV)"], "rows": [[1.7, -1.4, 3.7, "4 Si at 2.38–2.68 Å", 1.48], [1.7, 1.3, 2.8, "4 Si at 2.31–2.72 Å", 1.36], [1.2, 1.3, 2.8, "4 Si at 2.39–2.44 Å", 1.22], [0.6, -2.0, 2.0, "4 Si at 2.31–2.61 Å", 1.01], [3.8, 1.3, 6.5, "10 Si at 2.54–3.12 Å", 1.0], [0.4, -2.3, 2.2, "9 Si at 2.56–3.11 Å", 0.95], [-0.3, -2.0, 1.3, "9 Si at 2.53–2.95 Å", 0.85]]}, "structures_in_r²SCAN": {"about": "Of the main states. Atoms are given in Å from the guest, with z along the line, and at the core y normal to {111}. The crystal's nearest neighbours are 2.36 Å apart. An interstitial's clean site is the six nearest atoms of the clean cell. A Löwdin charge depends on its basis, and suits only a comparison of the two places.", "clean_core": {"period_ang": 3.85, "in_7.70_ang_of_line": {"rings_of_3_4_5_or_7_atoms": {"5": 4, "7": 6}, "atoms_without_their_four_usual_neighbours": {}}, "shortest_and_longest_bonds_ang": {"Si–Si": [2.26, 2.56]}, "least_and_greatest_bond_angle_deg": [85, 134]}, "at_the_core": {"ang_from_the_core's_middle": 2.2, "side": "away from the extra half-plane (stretched)", "clean_site's_Voronoi_volume_percent_over_the_crystal's": 3.7, "electron's_potential_energy_at_the_clean_site_over_the_far_atoms'_eV": -0.26, "nearest_atoms": "4 Si at 2.41–2.56 Å", "host_atoms_that_moved_over_0.3_bonds": 2, "Lowdin_charge_e": -0.11, "moment_added_to_the_cell_muB": 1.0, "guest's_Hirshfeld_moment_muB": 0.13, "atoms": ["Ga 0.00 0.00 0.00", "Si -0.18 -2.37 0.35", "Si 1.05 0.71 2.04", "Si 0.87 1.48 -1.82", "Si -1.91 1.24 -1.18", "Si -0.44 2.49 2.02", "Si 1.05 -2.91 -1.59", "Si -2.29 2.70 0.57", "Si 3.16 0.64 -1.67", "Si -3.53 -0.49 -1.28", "Si 0.03 0.40 -3.83", "Si 1.05 -2.93 2.29", "Si -1.72 1.03 3.34", "Si 3.19 -1.82 -1.57", "Si 3.35 0.55 2.18", "Si -0.09 -2.09 -3.50", "Si 0.19 0.01 4.12", "Si -2.24 -3.50 0.52"]}, "in_the_perfect_crystal": {"nearest_atoms": "10 Si at 2.48–2.79 Å", "host_atoms_that_moved_over_0.3_bonds": 0, "Lowdin_charge_e": -0.04, "moment_added_to_the_cell_muB": 0.0, "charge_correction_eV": 0.06, "atoms": ["Ga 0.00 0.00 0.00", "Si -1.18 0.83 -2.02", "Si -1.17 0.83 2.02", "Si 2.34 0.83 0.00", "Si 0.00 -2.48 0.00", "Si 2.27 -1.60 0.00", "Si 1.13 1.61 -1.96", "Si -1.14 -1.60 -1.96", "Si 1.13 1.61 1.97", "Si -1.14 -1.60 1.96", "Si -2.27 1.61 0.00"]}}, "run_times": ["r²SCAN relaxation of the host alone in the dipole's cell, with a search for lower electronic states, in our DFT code (616 atoms): 462 s on 32 vCPUs (AMD EPYC).", "a search of a defect's sites and shapes, with the learned potential PET-MAD, 2 runs (576 to 616 atoms): 298 to 373 s each on 16 vCPUs (Intel Xeon).", "r²SCAN relaxation of the defect in the dipole's cell, with a search for lower electronic states, in our DFT code, 19 runs (617 atoms): 30 to 67 s each on one H100.", "relaxations with a learned potential, and not DFT, 15 runs (577 to 617 atoms): 5 to 25 s each on one shared H100.", "r²SCAN relaxation of the host after the guest has left, in the dipole's cell, with a search for lower electronic states, in our DFT code, 6 runs (616 atoms): 28 to 32 s each on one H100.", "HSE06 single point of the defect in the dipole's cell, with a search for lower electronic states, in our DFT code, 3 runs (617 atoms): 53 to 58 s each on one H100.", "HSE06 single point of the host alone in the dipole's cell, with a search for lower electronic states, in our DFT code (616 atoms): 51 s on one H200.", "r²SCAN relaxation of carriers that the clean core traps, in the dipole's cell, with a search for lower electronic states, in our DFT code, 2 runs (616 atoms): 401 to 707 s each on 32 vCPUs (AMD EPYC).", "dielectric-dependent r²SCAN hybrid single point of the defect in the dipole's cell, with a search for lower electronic states, in our DFT code (617 atoms): 78 s on one H100.", "dielectric-dependent r²SCAN hybrid single point of the host alone in the dipole's cell, with a search for lower electronic states, in our DFT code (616 atoms): 67 s on one H200.", "r²SCAN relaxation of the host alone in the perfect supercell, with a search for lower electronic states, in our DFT code (576 atoms): 321 s on 32 vCPUs (AMD EPYC).", "r²SCAN relaxation of the defect in the perfect supercell, with a search for lower electronic states, in our DFT code, 11 runs (577 atoms): 26 to 64 s each on one H100.", "HSE06 single point of the defect in the perfect supercell, with a search for lower electronic states, in our DFT code, 2 runs (577 atoms): 47 to 56 s each on one H100.", "HSE06 single point of the host alone in the perfect supercell, with a search for lower electronic states, in our DFT code (576 atoms): 47 s on one H100.", "dielectric-dependent r²SCAN hybrid single point of the defect in the perfect supercell, with a search for lower electronic states, in our DFT code (577 atoms): 60 s on one H100.", "dielectric-dependent r²SCAN hybrid single point of the host alone in the perfect supercell, with a search for lower electronic states, in our DFT code (576 atoms): 56 s on one H200."]}